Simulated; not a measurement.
{"fragment": "Ru(CO)4", "formula": "RuC4O4", "covered_by": "O*, 16 in the cell, or 10.1 a nm²", "face": "Ru(0001)", "about": "Part of a network of reactions for the thermal atomic layer deposition of Ru on itself. The slab was cut from the crystal at rev-vdW-DF2's lattice (a = 2.711, c = 4.276 Å), and is 6.4 Å thick, with its lowest 50% of atoms held. In rev-vdW-DF2's tests of this slab with Cl, CO and an adatom, a finer k-mesh than the energies' moved an energy of adsorption by up to 0.01 eV (0.5%), a wider cell (where the site was the same) by 0.01 eV (0.6%), and more held layers by 0.07 eV (3.3%), where the percentages are of those energies' mean size.", "method": "Plane-wave PAW DFT in our DFT code. rev-vdW-DF2 made the structures and vibrations, from starts that learned potentials proposed, and r²SCAN+rVV10, optB88-vdW and RPBE are single points on those structures. optB88-vdW is close kin to rev-vdW-DF2, so their agreement shows little. RPBE has no dispersion, so it binds large fragments too weakly, to the slab and to each other. A star marks what is adsorbed. Energies are electronic, with no zero-point energy unless they say so. PET-MAD ran with D3 dispersion. The slab is Ru100, with its lowest 50 atoms held, in a cell of 1.59 nm² by 25 Å, with a dipole correction. Its k-mesh is 2×2 shifted for structures and 3×3 shifted for energies, which are extrapolated from a Gaussian smearing of 0.2 eV. Each energy had a search for lower electronic states. rev-vdW-DF2's also tested for a magnet, and the other methods have spin only where it found one. In a bond or a structure the slab's atoms are marked (s) and the layer's (l), and z is from the slab's highest atom under the layer alone. Atoms count as bonded within 1.22 times the sum of their covalent radii plus 0.1 Å, and hollows of different stacking aren't told apart. Wavenumbers are with the slab held still, so by the reduced mass the stretch of a bond to one of its atoms is too low, by up to about half where that atom is much the lighter. The layer is held still too, so the stretch of a heavy atom's bond to one of its light atoms can be several times too low. The layer's copies are spectators, and whatever the equation names is added to them. Every structure has that same count, which stay whole on the slab but are arranged anew, and its energy is taken against the layer alone, as its own search arranged it, which needn't be the lowest way. What is added can squeeze the spectators into the rest of a small cell, which can cost more than on a wide face at this coverage. Only a metal atom that is added, bare or in a complex, may bond to spectators, and not if one of its ligands is their like. Any other bond to one counts as another species, and so as another step. Whether such a layer would form, or last at a process's temperature, isn't tested here.", "the_layer_alone_in_rev-vdW-DF2": {"copies_by_their_bonds": {"O to 3 Ru": 16}}, "known_errors": ["Against 9 binding energies of H, O and small molecules on Ru, Rh and Ir, derived from measurements, the mean absolute error was 0.33 eV (29% of the mean size) in rev-vdW-DF2, 0.49 (43%) in r²SCAN+rVV10, 0.33 (29%) in optB88-vdW and 0.29 (25%) in RPBE. In rev-vdW-DF2, all of them were too strong. RPBE's error is mostly that of NH₃ and two alkanes, which it binds too weakly or not at all. In rev-vdW-DF2, 7 differences between them of over 0.2 eV (0.61 on average) were 25% off, and 100% had the right sign. So rev-vdW-DF2 missed our pass mark (0.2 eV and 25%, with differences under 50% off and 85% right in sign). Trends between faces are barely tested. No measured case had a halogen, a precursor or a large ligand, or was on Mo or a compound.", "In all 26 whole reactions that were checked against tabulated enthalpies (of metal halides, carbonyls and RuO₄), all four methods put the way from the gaseous precursor to the film too far uphill, by a mean 1.6 to 1.9 eV a molecule (47% to 57% of the mean size). Their spread doesn't show this error, and how it's shared among the steps is unknown.", "That check is of clean faces. Among spectators only two values were checked, water's binding among O on Ru and CO's barrier to burning among O on Rh (with 0.44 of a layer, against the measured 0.5), and the mean absolute error was 0.18 eV (20% of the mean size) in rev-vdW-DF2, 0.33 (37%) in r²SCAN+rVV10, 0.18 (21%) in optB88-vdW and 0.27 (30%) in RPBE. These are too few for a pass.", "A lower arrangement may exist. A fragment that is no step's reactant has seldom had such a start.", "Of 161 random states and tops on covered faces, a search twice as long from another seed found one lower by over 0.1 eV for 29 (18%), by 1.12 eV at most, and only a higher one for 25. It found one for 1 of the 2 that had none.", "In 14 random cases with no spin in the narrower cells, VASP's r²SCAN+rVV10 gave the saddles' heights over their two ends within 0.008 eV of this program's on average (1.0% of their mean size), and 0.04 eV at worst."], "search": "The learned potential PET-MAD relaxed 56 starts, and then 32 changes to the lowest. The starts brought the free molecule down onto the layer or into a hole in it, or took its poses from the clean face, so a lower form may lie behind a barrier. Some were set aside, as it broke up (1 start). Another learned potential relaxed the lowest again. DFT relaxed 6 of the proposed structures.", "reaction": "Ru(CO)4(g) → Ru(CO)4*", "its_energy_eV": {"covered": {"rev-vdW-DF2": -2.77, "r²SCAN+rVV10": -3.42, "optB88-vdW": -2.6, "RPBE": -0.61, "range": "2.81 eV, 120% of their mean size (0.82 eV without RPBE)", "signs": "agree"}, "clean": {"rev-vdW-DF2": -4.19, "r²SCAN+rVV10": -4.85, "optB88-vdW": -3.91, "RPBE": -2.11}}, "rise_from_the_clean_face_eV": {"rev-vdW-DF2": 1.41, "r²SCAN+rVV10": 1.43, "optB88-vdW": 1.3, "RPBE": 1.5, "range": "0.20 eV, 14% of their mean size (0.13 eV without RPBE)", "signs": "agree"}, "entrance": "PET-MAD pressed the molecule through the layer onto the slab and lifted it off in several ways, and DFT relaxed only the highest point of the lowest one or two, with the height of its centre held and springs that keep its bonds from stretching far, which can raise it. A point whose layer then moved by over 0.8 Å is passed over, so the easiest way in may be lower. It lay 3.7 Å from the slab, and at -0.43 eV against the free molecule in rev-vdW-DF2. So no clear barrier over the gas was seen, but the potential may hide one further in.", "in_rev-vdW-DF2": {"bonded": "Ru to 3 Ru; C to 3 Ru (×2); O to 1 Ru", "bonded_on_the_clean_face": "Ru to 3 Ru; C to 2 Ru (×2); O to 1 Ru (×2); C to 3 Ru", "bonds_to_the_slab_Å": {"Ru1–Ru(s)": [2.62, 2.85, 2.85], "C4–Ru(s)": [2.21, 2.22, 2.44], "O5–Ru(s)": [2.17], "C8–Ru(s)": [2.07, 2.09, 2.1]}, "own_bonds_Å": {"Ru1–C2": 1.9, "C2–O3": 1.15, "Ru1–C4": 1.93, "C4–O5": 1.24, "Ru1–C6": 1.9, "C6–O7": 1.15, "Ru1–O9": 2.35, "C8–O9": 1.22}, "bader_charge_e": -0.41, "bader_charges_e": {"Ru1": 0.73, "C2": 1.0, "O3": -1.06, "C4": 0.52, "O5": -1.05, "C6": 1.0, "O7": -1.06, "C8": 0.56, "O9": -1.05}, "work_function_eV": {"the_layer_alone": 6.42, "with_it": 6.23}, "wavenumbers_cm-1": "33 55 58 77 88 115 154 189 195 258 283 356 363 393 394 426 442 458 467 470 475 539 569 1466 1540 2012 2050", "to_the_nearest_spectators_Å": ["C4–O(l) 2.70", "C4–O(l) 2.74", "C8–O(l) 2.75"], "structure_Å": "Ru1 0.00 0.00 2.22; C2 0.52 -1.29 3.52; O3 0.81 -2.13 4.25; C4 -1.59 -0.92 1.61; O5 -2.63 -1.50 1.96; C6 -0.86 1.11 3.51; O7 -1.45 1.77 4.23; C8 2.22 1.30 1.32; O9 2.01 1.19 2.52; Ru(s) -0.34 -1.73 -0.02; Ru(s) -1.65 0.57 -0.03; Ru(s) 0.95 0.56 -0.15; Ru(s) -3.07 -1.72 -0.15; Ru(s) 3.69 0.58 0.03; Ru(s) 2.33 2.96 0.03; O(l) -0.45 -3.33 1.18; O(l) -3.05 1.34 1.15; O(l) 0.97 3.75 1.24"}, "notes": ["Some of the clean face's values are from a cell of another width."], "doubts": ["Some of these results are doubtful; see the notes after them."], "notes_on_the_results": {"doubts": ["Ru(CO)4* has a ligand that touches its Ru only by another atom than the usual C, which is 2.72 Å away.", "Ru(CO)4* on the clean face has a ligand that touches its Ru only by another atom than the usual C, which is 2.64 Å away.", "In rev-vdW-DF2 1 of 5 starts of Ru(CO)4* on the clean face didn't stay as they were. The lowest of those became Ru(CO)3* + CO*, 0.22 eV above the given state, which may be short-lived.", "On PET-MAD 18 of 112 starts of Ru(CO)4* on the clean face broke up, so it may split as it lands. Its state is only the lowest that stayed whole."]}, "run_times": ["a search for a fragment's layers with the learned potential PET-MAD (137 atoms): 3,325 s on 16 vCPUs (AMD EPYC).", "anneals by molecular dynamics, and relaxations with a learned potential, and not DFT (116 atoms): 103 s on one shared H100.", "relaxations with a learned potential, and not DFT, 2 runs (116 to 125 atoms): 1 s each on one shared H100.", "rev-vdW-DF2 relaxation of a slab in our DFT code, 10 runs (116 to 125 atoms): 72 to 701 s each on 16 vCPUs (AMD EPYC, Intel Xeon).", "rev-vdW-DF2 single point on a slab in our DFT code, with a search for lower electronic states, 6 runs (116 to 125 atoms): 48 to 1,826 s each on 16 vCPUs (AMD EPYC, Intel Xeon).", "a search for a fragment's poses with the learned potential PET-MAD (109 atoms): 1,878 s on 16 vCPUs (AMD EPYC).", "a search for a fragment's poses among spectators with the learned potential PET-MAD (125 atoms): 1,060 s on 16 vCPUs (AMD EPYC).", "r²SCAN+rVV10 single point on a slab in our DFT code, with a search for lower electronic states, 3 runs (116 to 125 atoms): 282 to 572 s each on 16 vCPUs (AMD EPYC).", "optB88-vdW single point on a slab in our DFT code, with a search for lower electronic states, 3 runs (116 to 125 atoms): 92 to 188 s each on 16 vCPUs (AMD EPYC, Intel Xeon).", "RPBE single point on a slab in our DFT code, with a search for lower electronic states, 3 runs (116 to 125 atoms): 77 to 109 s each on 16 vCPUs (AMD EPYC).", "rev-vdW-DF2 force constants of an adsorbate by finite differences in our DFT code, 2 runs (125 atoms): 1,567 to 3,237 s each on 16 vCPUs (Intel Xeon).", "rev-vdW-DF2 relaxation with a molecule's height held in our DFT code, with the learned potential PET-MAD choosing the steps, 2 runs (125 atoms): 698 to 1,017 s each on 16 vCPUs (Intel Xeon).", "rev-vdW-DF2 single point on a slab in our DFT code, with a search for lower electronic states (125 atoms): 336 s on 32 vCPUs (AMD EPYC).", "r²SCAN+rVV10 single point on a slab in our DFT code, with a search for lower electronic states (125 atoms): 1,268 s on 32 vCPUs (Intel Xeon).", "optB88-vdW single point on a slab in our DFT code, with a search for lower electronic states (125 atoms): 382 s on 32 vCPUs (AMD EPYC).", "RPBE single point on a slab in our DFT code, with a search for lower electronic states (125 atoms): 270 s on 32 vCPUs (AMD EPYC)."]}